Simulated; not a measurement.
{"formula": "Hf2Mn2In", "space_group": "Cmmm", "property": "relaxed structure and formation energy", "method": {"name": "r²SCAN", "program": "dft", "known_error": "On magnetic metals in our tests, it missed measured formation enthalpies by 0.08 eV per atom and volumes by 2% on average. Its competing phases and elements may have used any of our builds. Put on one zero, their energies agreed within 0.13 meV per atom in nine of ten, but about one magnetic run in fifty ended in another state."}, "notes": ["A learned potential took the relaxation's first steps, and DFT finished it. No distortion of lower symmetry was looked for, except any that an order of spins or orbitals brings, so the crystal may be unstable against one.", "The values with spin–orbit coupling rest on a further run, with no atom moved and the spins started along c. All the others leave it out.", "The hull is built from a list of measured and predicted phases of these elements, in the same method. Most of those were relaxed by a learned potential and then loosely by DFT, which in a few left the potential's cell as it was.", "In our tests the cohesive energies of 22 transition metals missed by 0.4 eV per atom on average, and a compound carries its elements' errors in proportion.", "The states at the Fermi level are averaged over about 0.1 eV.", "r²SCAN can give a metal moments that are too large, or that the real one lacks, and can choose the wrong order.", "r²SCAN's large moments on Mn made several metals' volumes over 5% too large in our tests."], "caution": "Some of these results are doubtful; see the notes after them.", "structure": {"cell": {"a": 4.398, "b": 13.776, "c": 3.134}, "sites": [["Hf", "4i", 0, 0.1305, 0], ["Mn", "4j", 0, 0.3016, 0.5], ["In", "2c", 0.5, 0, 0.5]], "relaxed_in": "r²SCAN", "before_relaxation": {"source": "a calculated one from the Alexandria database", "space_group": "Cmmm", "cell": {"a": 3.587, "b": 13.558, "c": 3.7}, "sites": [["Hf", "4i", 0, 0.1395, 0], ["Mn", "4j", 0, 0.2934, 0.5], ["In", "2c", 0.5, 0, 0.5]]}}, "values": {"formation_energy_eV_per_atom": -0.085, "energy_above_hull_meV_per_atom": 133, "cohesive_energy_eV_per_atom": 4.4, "band_gap_eV": 0.0, "states_at_fermi_level_per_eV_per_atom": 0.69, "unenhanced_sommerfeld_coefficient_mJ_per_K2_per_mol_of_atoms": 1.63, "density_g_per_cm3": 10.17, "volume_Å3_per_atom": 18.99, "magnetic_order": "antiferromagnetic", "kind_of_order_is_decided_in_this_method": true, "net_moment_μB_per_formula_unit": 0.0, "formation_energy_with_spin_orbit_eV_per_atom": -0.087, "band_gap_with_spin_orbit_eV": 0.0, "states_at_fermi_level_with_spin_orbit_per_eV_per_atom": 0.71, "dimensions_of_bonding": 3, "is_polar": false, "nearest_neighbours_Å": {"Mn–Mn": 2.62, "Mn–In": 2.73, "Hf–Mn": 2.83}, "neighbours": {"Hf": "6 Mn (2 at 2.83 and 4 at 2.86 Å), 3 Hf (2 at 3.13 and 1 at 3.60 Å) and 4 In at 3.24 Å", "Mn": "4 Mn (2 at 2.62 and 2 at 3.13 Å), 1 In at 2.73 Å and 6 Hf (2 at 2.83 and 4 at 2.86 Å)", "In": "2 Mn at 2.73 Å (180° apart), 2 In at 3.13 Å and 8 Hf at 3.24 Å [cuboctahedron]"}, "lowest_mixture_of_other_formulas": [{"formula": "HfMn2", "space_group": "P6_3/mmc", "share_of_atoms": 0.6, "formation_energy_eV_per_atom": -0.192, "structure_is_from": "the Materials Project"}, {"formula": "HfIn", "space_group": "P4/mmm", "share_of_atoms": 0.4, "formation_energy_eV_per_atom": -0.257, "structure_is_by_analogy": true}], "energy_above_that_mixture_meV_per_atom": 133}, "notes_on_the_results": {"notes": ["The crystal's relaxation moved far from the starting structure.", "The formation energy is relative to hcp Hf, antiferromagnetic δ-Mn (lower in r²SCAN than its usual form) and tetragonal In.", "Another structure of this formula, one built by analogy with a form of Hf₂Ni₂In, in space group P4/mbm, lies 62 meV per atom below the crystal. That structure has a formation energy of −0.147 eV per atom and 18.6 Å³ per atom, and is listed with 10 atoms in its primitive cell. On its own mesh of k-points, that structure's gap is zero in r²SCAN."]}, "run_times": {"relaxation_and_ground_state": ["The learned potential PET-OMat, first guess at the structure, which DFT may not use (5 atoms): 11 s on 4 vCPUs (AMD EPYC).", "r²SCAN single point, 30 runs: from 7 s (5 atoms, 576 k-points, light settings) to 60 s (10 atoms, 288 k-points, spin-polarised, light settings) on 4 vCPUs, summing to 13 min.", "r²SCAN single point, 11 runs (10 atoms, spin-polarised): from 12 s (288 k-points, light settings) to 29 s (270 k-points, light settings) on 16 vCPUs, summing to 3.7 min.", "r²SCAN relaxation (5 atoms, 450 k-points, 6 steps): 20 s on 4 vCPUs (AMD EPYC).", "r²SCAN relaxation, 11 runs: from 12 s (5 atoms, 1,080 k-points, 5 steps) to 34 s (5 atoms, 450 k-points, spin-polarised, 9 steps) on 16 vCPUs, summing to 4.2 min.", "r²SCAN single point with band energies (10 atoms, 468 k-points, bands at 234 k-points, spin-polarised): 36 s on 16 vCPUs (AMD EPYC).", "r²SCAN single point with density of states (10 atoms, 120 k-points, 960-point k-mesh for the density of states, spin-polarised): 19 s on 16 vCPUs (AMD EPYC).", "r²SCAN+SOC single point with density of states (10 atoms, 120 k-points, 960-point k-mesh for the density of states): 67 s on 16 vCPUs (AMD EPYC).", "Together these used 3.5 vCPU-hours."]}}